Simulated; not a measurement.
{"formula": "Mg2Pt3O8", "space_group": "C2/m", "property": "lattice thermal conductivity", "of": {"temperature_K": 300}, "method": {"name": "the phonons' Boltzmann equation with three-phonon, four-phonon and isotope scattering, and wave-like tunnelling between branches, on forces from r²SCAN", "program": "The DFT code, phono3py 4.13 and FourPhonon 1.3, with our own scripts for the force constants", "known_error": "In our test of r²SCAN near 300 K on 44 crystals that are bonded in three dimensions, it lay typically 13% above single crystals' measured values and 50% above polycrystals', and one in ten was off by a factor of 2."}, "notes": ["The conductivity is a mean over directions, for the perfect lattice as it is at 0 K, whether or not that survives to this temperature.", "The force constants were fitted to the forces in 108 randomly displaced supercells, with Born charges found by perturbation theory with r²SCAN.", "The strongest bonds set the cubic forces' share, which says little of a loosely held atom.", "The carriers' medians are weighted by the heat that each mode carries, and that of the free path needn't be the product of the other two. These medians follow whichever modes still carry the heat, so more scattering can raise them.", "The carriers' speed along a direction is only its part that way, and the figures that name no direction are of the mean.", "Branches are counted from the lowest at each wavevector.", "The phonons' mesh has 630 wavevectors, and a listed mode's share of the heat is that of all its equivalent wavevectors together. The modes nearest Γ also stand for the longer waves that the mesh misses, so their shares, and those of the lowest frequencies, depend on the mesh.", "Tunnelling between branches is in the conductivity, and is left out of the shares of the heat and of the medians.", "The grains' walls are taken to scatter every phonon. The values by axis within one grain include tunnelling.", "The crystal is taken as perfectly ordered, and any mixing of its elements on one kind of site, as in a solid solution, would usually lower the conductivity, and greatly if their masses differ widely.", "An element's sites are numbered in the order in which the structure lists them.", "Wavevectors q are in the reciprocal axes of the conventional cell.", "The values leave out spin–orbit coupling.", "The remaining notes are on the crystal's structure and ground state.", "In our tests on compounds of Rh, Ir, Pd, Pt or Au with oxygen or a halogen, the gap in r²SCAN was typically 30 to 50% narrower than HSE06's, which may itself be too wide."], "structure": {"cell": {"a": 9.634, "b": 6.03, "c": 5.297, "beta": 100.75}, "sites": [["Mg", "4i", 0.2976, 0, 0.9202], ["Pt", "2a", 0, 0, 0], ["Pt", "4h", 0, 0.2516, 0.5], ["O", "4i", 0.1046, 0, 0.3645], ["O", "4i", 0.3961, 0, 0.6274], ["O", "8j", 0.1224, 0.2276, 0.8574]], "relaxed_in": "r²SCAN", "starting_structure": "a calculated one from the Alexandria database"}, "values": {"conductivity_W_per_m_K": 29, "conductivity_by_axis_W_per_m_K": {"a": 12, "b": 33, "c": 42}, "isotopically_pure_conductivity_W_per_m_K": 30, "conductivity_in_100_nm_grains_W_per_m_K": 13, "conductivity_by_axis_within_one_100_nm_grain_W_per_m_K": {"a": 4.7, "b": 16, "c": 18}, "frequency_below_which_heat_is_carried_in_100_nm_grains_cm-1": {"50%": 94, "90%": 195}, "percent_of_heat_by_the_lowest_three_branches_in_100_nm_grains": 59, "lattice_thermal_diffusivity_mm2_per_s": 11, "isochoric_heat_capacity_MJ_per_m3_K": 2.58, "heat_carriers": {"median_free_path_nm": 130, "median_speed_km_per_s": 2.9, "median_lifetime_ps": 36, "percent_of_heat_capacity_that_carries_half_the_heat": 1.2}, "heat_carriers_along_the_best_direction": {"median_speed_km_per_s": 2.6, "median_lifetime_ps": 39, "percent_of_heat_capacity_that_carries_half_the_heat": 0.8}, "heat_carriers_along_the_worst_direction": {"median_speed_km_per_s": 2.1, "median_lifetime_ps": 68, "percent_of_heat_capacity_that_carries_half_the_heat": 0.24}, "frequency_below_which_heat_is_carried_cm-1": {"50%": 63, "90%": 159}, "percent_of_heat_by_frequency_cm-1": {"0 to 40": 22, "40 to 60": 23, "60 to 80": 17, "80 to 100": 12, "100 to 120": 5, "120 to 140": 5, "140 to 160": 7, "160 to 180": 4, "180 to 200": 2, "over 200": 4}, "percent_of_heat_by_branch": {"1": 19, "2": 32, "3": 25, "4": 5, "5": 5, "6": 7, "7 to 39": 6}, "modes_that_carry_the_most_heat": [{"branch": 3, "at": "q = (0, 0, 1/9)", "equivalent_wavevectors": 2, "frequency_cm-1": 42, "speed_km_per_s": 5.9, "lifetime_ps": 160, "percent_of_heat": 2.9}, {"branch": 3, "at": "q = (0, 1/7, 0)", "equivalent_wavevectors": 2, "frequency_cm-1": 46, "speed_km_per_s": 5.8, "lifetime_ps": 120, "percent_of_heat": 2.5}, {"branch": 2, "at": "q = (0, 1/7, 1/9)", "equivalent_wavevectors": 4, "frequency_cm-1": 35, "speed_km_per_s": 3.4, "lifetime_ps": 200, "percent_of_heat": 2.2}, {"branch": 3, "at": "q = (1/5, 0, −1/9)", "equivalent_wavevectors": 2, "frequency_cm-1": 44, "speed_km_per_s": 5.3, "lifetime_ps": 130, "percent_of_heat": 1.9}, {"branch": 2, "at": "q = (0, 1/7, 0)", "equivalent_wavevectors": 2, "frequency_cm-1": 24, "speed_km_per_s": 3.0, "lifetime_ps": 330, "percent_of_heat": 1.9}, {"branch": 3, "at": "q = (0, 1/7, 1/9)", "equivalent_wavevectors": 4, "frequency_cm-1": 60, "speed_km_per_s": 5.5, "lifetime_ps": 58, "percent_of_heat": 1.7}, {"branch": 1, "at": "q = (1/5, 1/7, 0)", "equivalent_wavevectors": 4, "frequency_cm-1": 26, "speed_km_per_s": 2.6, "lifetime_ps": 260, "percent_of_heat": 1.7}, {"branch": 3, "at": "q = (1/5, 1/7, −1/9)", "equivalent_wavevectors": 4, "frequency_cm-1": 62, "speed_km_per_s": 5.2, "lifetime_ps": 67, "percent_of_heat": 1.7}], "heat_capacity_weighted_anharmonic_linewidth_percent_of_frequency": 1.0, "cubic_forces_at_classical_thermal_displacements_percent_of_harmonic": 13, "four_phonon_percent_of_heat_carrying_phonons_scattering": 4, "tunnelling_percent_of_conductivity": 1}, "ground_state": {"method": "r²SCAN", "program": "dft", "energy_above_hull_meV_per_atom": 35, "magnetic_order": "none"}, "notes_on_the_results": {"notes": ["The conductivity would be 4% higher without four-phonon scattering, and 1% lower in the relaxation-time approximation.", "Our own correction for the longest sound waves, which phono3py's mesh samples poorly, gives 13% of the conductivity.", "By the fitted force constants, the lowest optical mode at Γ is 148 cm⁻¹, with 80% of its kinetic energy on Pt (55% on Pt1 and 25% on Pt2) and 18% on O (12% on O2); and the lowest mode of the waves that double the cell, at the zone-boundary point q = (1, 0, 0), is 44 cm⁻¹, moving the atoms mostly along c, with 80% of its kinetic energy on Pt (54% on Pt2 and 26% on Pt1) and 15% on O. A mode can be low because its atoms are heavy, so these shares needn't show which atom is held most loosely.", "A separate calculation of its harmonic spectrum, by frozen waves, found no imaginary mode at its own wavevectors.", "The remaining notes are on the crystal's structure and ground state.", "Another structure of this formula, one built by analogy with a form of Ca₂Pt₃O₈, in space group R-3m, lies 8 meV per atom below the crystal."]}, "run_times": {"this_property": ["Drawing of randomly displaced supercells: 2 s on 4 vCPUs (Intel Xeon).", "r²SCAN single point, 94 runs: from 7 s (52 atoms, 9 k-points) to 20 s (65 atoms, 16 k-points) on 16 vCPUs (AMD EPYC), summing to 19 min.", "r²SCAN single point, 18 runs: from 18 s (39 atoms, 9 k-points) to 27 s (52 atoms, 2×2×2 k-mesh) on 4 vCPUs (AMD EPYC), summing to 7.1 min.", "r²SCAN DFPT permittivity and Born charges with their ground state (13 atoms, 5×5×5 k-mesh, further k-points of its own for the field's response): 16 s on 16 vCPUs (AMD EPYC).", "phono3py and FourPhonon, phonon Boltzmann transport with three-phonon scattering and randomly sampled four-phonon processes, after a fit of force constants to given forces (13 atoms, 630 three-phonon q-points): 5.0 min on 16 vCPUs (Intel Xeon).", "Together these used 6.9 vCPU-hours."]}}